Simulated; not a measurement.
{"formula": "Sn5Se6", "space_group": "C2/m", "property": "band gap", "method": {"name": "HSE06, without phonons or spin–orbit coupling, but for the values that name the coupling", "program": "dft", "known_error": "In our tests HSE06 closed several narrow gaps, of up to 0.3 eV, and an optical one of 0.75 eV. A zero can also be false where the real crystal has a lower symmetry."}, "notes": ["The calculation keeps the crystal's symmetry, so it could miss a gap that needs orbitals or charges to order, or atoms to pair."], "values": {"band_gap_eV": 0.0, "band_gap_with_spin_orbit_eV": 0.0}, "structure": {"cell": {"a": 7.126, "b": 12.371, "c": 7.151, "beta": 109.31}, "sites": [["Sn", "2a", 0, 0, 0], ["Sn", "4g", 0, 0.3317, 0], ["Sn", "4h", 0, 0.1635, 0.5], ["Se", "4i", 0.2434, 0, 0.7406], ["Se", "8j", 0.2459, 0.1698, 0.2474]], "relaxed_in": "r²SCAN+rVV10", "starting_structure": "a calculated one from the Alexandria database"}, "ground_state": {"method": "r²SCAN+rVV10", "program": "dft", "energy_above_hull_meV_per_atom": 46, "band_gap_eV": 0.0, "band_gap_with_spin_orbit_eV": 0.0, "magnetic_order": "none"}, "notes_on_the_results": {"notes": ["When HSE06 is made self-consistent with spin–orbit coupling, there is still no gap."]}, "run_times": {"this_property": ["HSE06 single point with band energies (11 atoms, 4×4×4 k-mesh, bands at 10 k-points): 2.7 min on 16 vCPUs (AMD EPYC).", "r²SCAN+SOC single point with band energies (11 atoms, 96 k-points, with a search for the band edges over many further k-points): 68 s on 16 vCPUs (AMD EPYC).", "HSE06+SOC single point with band energies (11 atoms, 4×4×4 k-mesh, bands at 5 k-points): 29 min on 32 vCPUs (Intel Xeon).", "r²SCAN single point (11 atoms, 36 k-points): 9 s on 4 vCPUs (AMD EPYC).", "r²SCAN single point (11 atoms, 288 k-points): 13 s on 16 vCPUs (AMD EPYC).", "r²SCAN single point with band energies (11 atoms, 180 k-points, bands at 241 k-points): 18 s on 16 vCPUs (AMD EPYC).", "Together these used 17 vCPU-hours."]}}